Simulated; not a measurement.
{"formula": "C4H6B12Cs2I12N2", "space_group": "C2/m", "property": "band gap under pressure", "method": {"name": "r²SCAN+rVV10, from cells of slightly less and more volume with the shape and atoms relaxed, at 0 K", "program": "dft", "known_error": "In our tests of r²SCAN on nine mostly stiff crystals without moments, the gap's dE/d ln V was on average 1.0 eV from the measured one and its dE/dP 7 meV per GPa, though a soft crystal's error per GPa can be many times that."}, "notes": ["The slopes leave out spin–orbit coupling, which can change them.", "The remaining notes are on the crystal's structure and ground state.", "The gap in r²SCAN+rVV10 is typically 20 to 30% too narrow, by our tests.", "With spin–orbit coupling a gap in r²SCAN+rVV10 is usually too narrow, so it needn't be nearer the real one than the gap without."], "caution": "Some of these results are doubtful; see the notes after them.", "values": {"gap_slope_with_pressure_meV_per_GPa": -3.1, "gap_slope_with_log_volume_eV": 0.04, "least_direct_gap_slope_with_log_volume_eV": 0.87, "hydrostatic_bulk_modulus_GPa": 14.1}, "structure": {"cell": {"a": 15.898, "b": 12.398, "c": 10.593, "beta": 122.28}, "sites": [["Cs", "4g", 0, 0.2053, 0], ["B", "4i", 0.375, 0, 0.4259], ["B", "4i", 0.4618, 0, 0.6223], ["B", "8j", 0.0502, 0.3829, 0.4847], ["B", "8j", 0.07, 0.4283, 0.6583], ["C", "4i", 0.0915, 0, 0.8115], ["C", "4i", 0.1473, 0, 0.7401], ["N", "4i", 0.0468, 0, 0.8687], ["H", "4i", 0.0966, 0, 0.619], ["H", "8j", 0.1938, 0.072, 0.7727], ["I", "4i", 0.2149, 0, 0.329], ["I", "4i", 0.4127, 0, 0.7787], ["I", "8j", 0.1119, 0.234, 0.4612], ["I", "8j", 0.1617, 0.3387, 0.8637]], "relaxed_in": "r²SCAN+rVV10", "starting_structure": "a calculated one from the Open Quantum Materials Database"}, "ground_state": {"method": "r²SCAN+rVV10", "program": "dft", "energy_above_hull_meV_per_atom": 164, "band_gap_eV": 2.16, "band_gap_with_spin_orbit_eV": 2.04, "magnetic_order": "none"}, "notes_on_the_results": {"notes": ["With 2% less and more volume (steps of 0.02 in ln V), and the shape and atoms relaxed, the pressure changes by +0.31 and −0.26 GPa, which is a bulk modulus of 14.1 GPa. Each 1% of volume changes a by 0.38%, b by 0.32% and c by 0.32%, and the angles too.", "The r²SCAN+rVV10 gap changes by 0 meV when squeezed and by +1 meV when stretched, so dE/d ln V is 0.04 eV and dE/dP is −3.1 meV per GPa.", "The least direct gap changes by −17 meV when squeezed and by +18 meV when stretched, so its dE/d ln V is 0.87 eV and its dE/dP is −61.3 meV per GPa.", "Its elastic constants didn't settle whether the structure is mechanically stable, and these results are for it with its symmetry kept.", "A slope of under 1 eV in the volume is within the method's error, so even its sign is unsure.", "The remaining notes are on the crystal's structure and ground state.", "The ground state's band edges weren't searched for again with spin–orbit coupling, so its gap with that may be too wide."]}, "run_times": {"this_property": ["r²SCAN+rVV10 relaxation in a fixed cell, 9 runs (38 atoms, 48 k-points): from 65 s (4 steps) to 2.3 min (6 steps) on 16 vCPUs (Intel Xeon), summing to 14 min.", "r²SCAN+rVV10 single point with band energies, 3 runs (38 atoms, 12 k-points, bands at 37 k-points): 40 to 49 s each on 16 vCPUs (Intel Xeon), summing to 2.2 min.", "Together these used 4.2 vCPU-hours."]}}